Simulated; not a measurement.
{"formula": "K6Na3GaSb4", "space_group": "P6_3/mmc", "property": "point defect", "of": {"defect": "C on Sb's site", "site": ["Sb", "6h", 0.482, 0.964, 0.25]}, "method": {"name": "r²SCAN+rVV10 supercell at one k-point, searched from several starting structures in PBEsol, corrected for its size, and set against HSE06's band edges", "program": "VASP 6.6.1, with our DFT code for the band edges and the permittivity, and pydefect 0.10.1 for the correction", "known_error": "Twenty-four acceptors' levels were 0.26 eV from measured ones on average, and mostly too deep, and localised holes were up to 0.8 eV too deep; formation energies were 0.5 eV off for Schottky and Frenkel pairs, nearly all in halides, and a like calculation of neutral oxygen vacancies was 0.8 eV off."}, "notes": ["Charges from +3 to −1 were calculated, in a supercell of 56 atoms whose images lie 10.1 Å apart. There, at one mean-value k-point, away from Γ, VASP relaxed 18 defect structures with PBEsol, and then, with r²SCAN+rVV10, the best at each charge that the defect held. A relaxation stops, often at its first step in the second functional, once it is predicted to gain under 4 meV more in the first or 8 meV in the second, and that gain is counted. One that runs out of steps may have up to 50 meV left. The size correction (after Kumagai and Oba) uses a static permittivity of 9.8 to 12.2 by axis. Of two sites it is on the one that is lowest at a charge of −1, by 1.86 eV in PBEsol. Its other charges were started only there, and on another site its levels may differ.", "The remaining notes are on the crystal's structure and ground state.", "Without spin–orbit coupling, a narrow gap in r²SCAN+rVV10 of a compound of Sb, Te, Hg or Tl can be too wide as well as too narrow."], "caution": "Some of these results are doubtful; see the notes after them.", "structure": {"cell": {"a": 10.103, "c": 10.422}, "sites": [["K", "12k", 0.208, 0.416, 0.5384], ["Na", "6h", 0.1153, 0.2306, 0.25], ["Ga", "2c", "1/3", "2/3", 0.25], ["Sb", "2a", 0, 0, 0], ["Sb", "6h", 0.482, 0.964, 0.25]], "relaxed_in": "r²SCAN+rVV10", "starting_structure": "a calculated one from the Materials Project"}, "values": {"host_band_gap_eV": 1.38, "stable_charges": [2, 1, 0, -1], "transition_levels": [{"charges": "+2/+1", "above_valence_band_eV": 0.29, "below_conduction_band_eV": 1.09}, {"charges": "+1/0", "above_valence_band_eV": null, "below_conduction_band_eV": null}, {"charges": "0/-1", "above_valence_band_eV": 1.12, "below_conduction_band_eV": 0.26, "kind": "hole localised at the defect"}], "formation_energy_with_fermi_level_at_valence_band_top_eV": {"+2": 3.35, "+1": 3.65, "0": 4.03, "-1": 5.15}, "formation_energy_with_fermi_level_in_mid_gap_eV": 4.03, "growth_for_these_energies": {"favours_the_defect": "most", "chemical_potentials_from_elements_at_0_K_eV": {"C": -0.01, "Sb": -1.19}, "in_equilibrium_with": ["solid K₂NaSb (structure by analogy)", "solid KNa₂Sb from the Materials Project", "solid KC₈ from the Materials Project", "solid KGa₃ from the Materials Project"]}, "unpaired_electrons": {"+2": 1, "+1": null, "0": 1, "-1": 0}}, "ground_state": {"method": "r²SCAN+rVV10", "program": "our DFT code", "energy_above_hull_meV_per_atom": 0, "magnetic_order": "none"}, "notes_on_the_results": {"notes": ["Aligned by the mean electrostatic potential, HSE06's valence-band top lies 0.16 eV below r²SCAN+rVV10's, and its conduction-band bottom 0.11 eV above r²SCAN+rVV10's, whose gap is 1.11 eV with the supercell's settings. These values leave out spin–orbit coupling, which narrows the ground state's gap by 0.07 eV. Unless it is said below, a deep level stays put while those edges move, so its depth changes by that edge's shift.", "The level (+1/0) isn't settled, since if the localised hole comes out too deep, it comes out too near the valence band. The crossing (+1/−1) doesn't depend on that, and lies 0.75 eV above the valence-band top. At the level (0/−1) the hole is localised on a single C (one with 1 Ga, 3 K and 1 Na neighbours). Its energy is taken from the orbital that it empties, in the distorted cell with that orbital filled, since r²SCAN would spread it out, and moves with the valence-band top from r²SCAN to HSE06. In our tests holes that spread this far over their neighbours came out 0.2 to 0.3 eV too deep in a cell of the usual size.", "At a charge of −1, it has 1 Ga at 1.91 Å, 1 Na at 2.60 Å and 3 K at 3.00 to 3.77 Å, where Sb had 1 Ga at 2.60 Å, 2 Na at 3.38 Å and 4 K at 3.61 Å (of which 1 K is now 3.94 Å away and 1 Na is now 4.07 Å away), and lies 0.6 Å off the site. At a charge of +1, it has 1 Ga at 1.86 Å and 1 Na at 2.40 Å, where Sb had 1 Ga at 2.60 Å, 2 Na at 3.38 Å and 4 K at 3.61 Å (of which 4 K are now 4.75 to 5.46 Å away and 1 Na is now 5.09 Å away), and lies 2.4 Å off the site. At a charge of +2, with one unpaired electron and 68% of the atoms' spin on one C and one Sb, it has 1 Ga at 1.90 Å, 1 Sb at 2.18 Å and 1 Na at 2.39 Å, where Sb had 1 Ga at 2.60 Å, 2 Na at 3.38 Å and 4 K at 3.61 Å (of which 4 K are now 4.98 to 5.30 Å away and 1 Na is now 5.09 Å away), and lies 2.7 Å off the site. At a charge of 0 the defect has the localised hole. 47% of its orbital is on one C, with 15% in all on two Sb, up to 4.3 Å away. The C's bond to Ga, of 1.91 Å, hardly changes, its bond to Na, of 2.60 Å, lengthens by 0.02 Å, and its 3 bonds to K, of 3.00 to 3.46 Å, change by between −0.02 and +0.16 Å.", "The following capture's numbers are only for information, and aren't settled, since the carrier is loosely trapped, and in GaN such a one's emission came out 0.8 eV too low. At a charge of 0 the defect can capture an electron from the conduction-band bottom, which frees 0.26 eV. The atoms then move, by 3.2 amu^½ Å in mass-weighted distance, and give 0.26 eV to phonons, so the emission peaks at 0.01 eV. Of that relaxation, 0.06 eV is the correction for the cell's size, mostly for the ions' polarisation beyond it. The motion and its forces are only those within the cell. By the forces that set off that motion, the phonons' mean energy is 18 meV, and so the Huang–Rhys factor is 14. That makes the band 0.16 eV wide at half its height in the cold, and 0.28 eV at 300 K. The two states' parabolas cross 0.00 eV up, which is the classical barrier to capture without light. Any error in HSE06's gap passes into these energies.", "The spin isn't settled, since with two unpaired electrons the charge of +1 lies only about 0.06 eV higher than with none. That near the valence-band top, and at so high a charge, (+2/+1) may not lie in the gap at all, given the error of the correction for the cell's size.", "These numbers aren't settled, and are only for information. Counted from the valence-band top, the runs put the level (+1/0) at 0.39 eV.", "The charge +1 is stable by only 0.05 eV, which is within this method's error, so it may not be stable at all. Each charge's spin was chosen at a k-point that splits degenerate levels, and in PBEsol unless another came close there, so a higher one may be the true one. At a charge of +1 and +2 it has moved so far that it is really an interstitial beside a vacancy. Only the nearest neighbours are listed, so longer bonds may be left out."]}, "run_times": {"this_property": ["Our DFT code, r²SCAN single point (28 atoms, 3×3×3 k-mesh): 24 s on 4 vCPUs (AMD EPYC).", "Our DFT code, r²SCAN single point (28 atoms, 4×4×4 k-mesh): 7 s on 16 vCPUs (AMD EPYC).", "Our DFT code, r²SCAN single point with band energies, 3 runs (28 atoms, 3×3×3 k-mesh): from 12 s (bands at 6 k-points) to 18 s (bands at 18 k-points) on 16 vCPUs (AMD EPYC), summing to 45 s.", "Our DFT code, r²SCAN single point with band energies (28 atoms, 3×3×3 k-mesh, bands at 4 k-points): 36 s on 4 vCPUs (AMD EPYC).", "Our DFT code, HSE06 single point with band energies (28 atoms, 2×2×2 k-mesh, bands at 1 k-point): 2.2 min on 32 vCPUs (AMD EPYC).", "Our DFT code, r²SCAN DFPT Γ-point phonons, permittivity and Born charges with their ground state (28 atoms, 3×3×3 k-mesh, 4×4×4 k-mesh for the density and further k-points of its own for the field's response): 5.2 min on 16 vCPUs (AMD EPYC).", "pydefect, finite-size charge corrections, 26 runs: 2 to 3 s each on 4 vCPUs (AMD EPYC), summing to 64 s.", "Its runs, timed or not, include those on the perfect crystal, and any on an element, but not those behind its hull of competing phases."]}}